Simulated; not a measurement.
{"formula": "Ca5Mg4Ag", "space_group": "P4/mmm", "property": "electric field gradients and quadrupole couplings", "method": {"name": "r²SCAN", "program": "dft", "known_error": "In our tests on 74 crystals, 83 quadrupole couplings of various elements lay typically 10% from the measured ones, and within 25% four times in five, though small ones can be far off."}, "notes": ["The gradients are for atoms at rest. Vzz is the tensor's principal value of largest size. A coupling is the size of eQVzz/h, for the isotope's tabulated quadrupole moment Q (Stone, IAEA, INDC(NDS)-0833, 2021). A site's number counts its element's sites in the structure's order."], "caution": "Some of these results are doubtful; see the notes after them.", "structure": {"cell": {"a": 3.851, "c": 20.163}, "sites": [["Ca", "1a", 0, 0, 0], ["Ca", "2g", 0, 0, 0.2064], ["Ca", "2g", 0, 0, 0.4127], ["Mg", "2h", 0.5, 0.5, 0.1035], ["Mg", "2h", 0.5, 0.5, 0.3083], ["Ag", "1d", 0.5, 0.5, 0.5]], "relaxed_in": "r²SCAN", "starting_structure": "a calculated one from the Alexandria database"}, "values": {"sites": {"Ca1": {"Vzz_1e21_V_per_m2": -0.19, "asymmetry": 0.0, "isotope": "43Ca", "quadrupole_coupling_size_MHz": 0.19, "highest_NQR_line_MHz": 0.041}, "Ca2": {"Vzz_1e21_V_per_m2": -0.1, "asymmetry": 0.0, "isotope": "43Ca", "quadrupole_coupling_size_MHz": 0.099, "highest_NQR_line_MHz": 0.021}, "Ca3": {"Vzz_1e21_V_per_m2": 0.23, "asymmetry": 0.0, "isotope": "43Ca", "quadrupole_coupling_size_MHz": 0.225, "highest_NQR_line_MHz": 0.048}, "Mg1": {"Vzz_1e21_V_per_m2": -0.12, "asymmetry": 0.0, "Vzz_axis": "along c", "isotope": "25Mg", "quadrupole_coupling_size_MHz": 0.569, "highest_NQR_line_MHz": 0.171}, "Mg2": {"Vzz_1e21_V_per_m2": 0.12, "asymmetry": 0.0, "Vzz_axis": "along c", "isotope": "25Mg", "quadrupole_coupling_size_MHz": 0.601, "highest_NQR_line_MHz": 0.18}, "Ag": {"Vzz_1e21_V_per_m2": -1.77, "asymmetry": 0.0}}}, "ground_state": {"method": "r²SCAN", "program": "dft", "energy_above_hull_meV_per_atom": 40, "magnetic_order": "none"}, "notes_on_the_results": {"notes": ["At Mg1, a coarser mesh of k-points changes the gradient by 5%.", "At Ca1, Ca2, Ca3 and Ag, a coarser mesh of k-points may change the gradient by up to a quarter, or by 0.04 × 10²¹ V/m² where it is small."]}, "run_times": {"this_property": ["r²SCAN single point with electric field gradients, 2 runs (10 atoms): 10 s (676 k-points) and 16 s (1,350 k-points) on 16 vCPUs (AMD EPYC)."]}}